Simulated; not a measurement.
{"formula": "Na2TlAgCl6", "space_group": "R3", "property": "electric field gradients and quadrupole couplings", "method": {"name": "r²SCAN+rVV10", "program": "dft", "known_error": "In our tests on 74 crystals, 83 quadrupole couplings of various elements lay typically 10% from the measured ones, and within 25% four times in five, though small ones can be far off."}, "notes": ["The gradients are for atoms at rest. Vzz is the tensor's principal value of largest size. A coupling is the size of eQVzz/h, for the isotope's tabulated quadrupole moment Q (Stone, IAEA, INDC(NDS)-0833, 2021). A site's number counts its element's sites in the structure's order.", "Spin–orbit coupling is left out, which can move the gradients at and beside Tl. In our tests it moved some heavy elements' by next to nothing, and Bi's in Bi₂Se₃ by over half.", "We haven't compared a gradient at Tl with measurement, so the known error doesn't cover it.", "The remaining notes are on the crystal's structure and ground state.", "r²SCAN+rVV10 puts Cu's and Ag's filled d levels too high, so such a compound's gap is typically 1 to 2 eV too narrow, and can close."], "structure": {"cell": {"a": 6.831, "c": 18.25}, "sites": [["Na", "3a", 0, 0, 0], ["Na", "3a", 0, 0, 0.4936], ["Tl", "3a", 0, 0, 0.6922], ["Ag", "3a", 0, 0, 0.1994], ["Cl", "9b", 0.0372, 0.6791, 0.268], ["Cl", "9b", 0.0394, 0.3399, 0.7678]], "relaxed_in": "r²SCAN+rVV10", "starting_structure": "a calculated one from the Alexandria database"}, "values": {"sites": {"Na1": {"Vzz_1e21_V_per_m2": 0.21, "asymmetry": 0.0, "isotope": "23Na", "quadrupole_coupling_size_MHz": 0.524, "highest_NQR_line_MHz": 0.262}, "Na2": {"Vzz_1e21_V_per_m2": 0.27, "asymmetry": 0.0, "isotope": "23Na", "quadrupole_coupling_size_MHz": 0.68, "highest_NQR_line_MHz": 0.34}, "Tl": {"Vzz_1e21_V_per_m2": 0.177, "asymmetry": 0.0}, "Ag": {"Vzz_1e21_V_per_m2": 0.49, "asymmetry": 0.0}, "Cl1": {"Vzz_1e21_V_per_m2": 12.7, "asymmetry": 0.25, "Vzz_axis": "towards a neighbouring Tl", "isotope": "35Cl", "quadrupole_coupling_size_MHz": 25.1, "highest_NQR_line_MHz": 12.7}, "Cl2": {"Vzz_1e21_V_per_m2": 14.7, "asymmetry": 0.2, "Vzz_axis": "towards a neighbouring Tl", "isotope": "35Cl", "quadrupole_coupling_size_MHz": 29.0, "highest_NQR_line_MHz": 14.6}}}, "ground_state": {"method": "r²SCAN+rVV10", "program": "dft", "energy_above_hull_meV_per_atom": 0, "magnetic_order": "none"}, "notes_on_the_results": {"notes": ["By Löwdin's projections, Cl1's p orbital along the axis of Vzz holds 1.70 electrons, and the two across it 1.93 each on average; Cl2's p orbital along the axis of Vzz holds 1.67 electrons, and the two across it 1.93 each on average. These counts move charge from anions to cations, so they compare only between sites with like neighbours, and to about 0.03 electron. In our tests such counts followed large changes of a gradient, but not always those of about 10%."]}, "run_times": {"this_property": ["r²SCAN+rVV10 single point with electric field gradients (10 atoms, 196 k-points): 36 s on 4 vCPUs (Intel Xeon).", "r²SCAN+rVV10 single point (10 atoms, 196 k-points): 35 s on 4 vCPUs (Intel Xeon).", "Together these used 4.7 vCPU-minutes."]}}